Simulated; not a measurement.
{"step": "TiCpNCl3* → TiCpCl3* + N*", "abbreviations": {"Cp": "cyclopentadienyl, C5H5"}, "face": "TiN(100)", "about": "Part of a network of reactions for the thermal atomic layer deposition of TiN on itself. The slab was cut from the crystal at rev-vdW-DF2's lattice (a = 4.230 Å), and is 6.4 Å thick, with its lowest 50% of atoms held and N and Ti outermost. In rev-vdW-DF2 it had the lowest surface energy of 6 endings with the film's own formula, of 6 low-index faces that aren't polar, each in its smallest cell. In rev-vdW-DF2's tests of this slab with Cl, CO and an adatom, a finer k-mesh than the energies' moved an energy of adsorption by up to 0.03 eV (1.4%), a wider cell (where the site was the same) by 0.010 eV (0.5%), and more held layers by 0.12 eV (6.2%), where the percentages are of those energies' mean size. Its low work function can bring the program's warning of density in the vacuum, but 7.5 Å more vacuum moved the energies of NH₃, NH₂ and Br by under 0.001 eV (0.1% of their binding). Vibrations are taken on a rigid slab, so by the reduced mass the stretch of a bond to one of its N, other than H's, can be a quarter or more too low.", "method": "Plane-wave PAW DFT in our DFT code. rev-vdW-DF2 made the structures and vibrations, from starts that learned potentials proposed, and r²SCAN+rVV10, optB88-vdW and RPBE are single points on those structures. optB88-vdW is close kin to rev-vdW-DF2, so their agreement shows little, and RPBE has no dispersion, so it binds large fragments too weakly. A star marks what is adsorbed. Each fragment is alone in its cell on a clean face, where a film that grows is crowded and rough. Energies are electronic, with no zero-point energy unless they say so. The slab is Ti60N60, with its lowest 60 atoms held, in a cell of 1.34 nm² by 25 Å, with a dipole correction. Its k-mesh is 2×2 shifted for structures and 2×2 shifted for energies, which are extrapolated from a Gaussian smearing of 0.2 eV. Each energy had a search for lower electronic states. rev-vdW-DF2's also tested for a magnet, and the other methods have spin only where it found one. Wavenumbers are with the slab held still, so by the reduced mass the stretch of a bond to one of its atoms is too low, by up to about half where that atom is much the lighter. Reactants and products are each at their lowest found, and apart, from runs that aren't among those timed here. For a metal complex that any cycle doses, a whole silane, H2, O2, O3 and N2O, that is only among the forms in which it lands from the gas. Atoms count as bonded within 1.22 times the sum of their covalent radii plus 0.1 Å, and hollows of different stacking aren't told apart.", "search": "The learned potential PET-MAD began 18 scans and 40 guesses with the bonds half made, and refined the lowest, which it also tried at 24 other places. Another learned potential climbed from 32 copies of the lowest tops. DFT tried 2 of the lowest paths, and a lower one may exist. Moves between sites and conformers are taken to be faster than the step. One calculator jumped between all these structures, which is the likely cause of any warning on its trajectory's energy.", "known_errors": ["Against 15 barriers of small molecules on Ru, Rh, Ir and NiAl, derived from measurements (three are those of functionals that match molecular beams, one of them RPBE), the mean absolute error was 0.41 eV (46% of the mean size) in rev-vdW-DF2, 0.50 (55%) in r²SCAN+rVV10, 0.35 (39%) in optB88-vdW and 0.16 (18%) in RPBE. On average rev-vdW-DF2 put the 7 from the gas 0.56 eV (77%) too low, the 5 splittings on the surface 0.29 eV (31%) too low and the 3 recombinations 0.28 eV (22%) too high. In rev-vdW-DF2, 29 differences between them of over 0.2 eV (0.87 on average) were 58% off, and 86% had the right sign. So rev-vdW-DF2 missed our pass mark (0.2 eV and 25%, with differences under 50% off and 85% right in sign). RPBE met it. Trends between faces are barely tested. No measured case had a halogen, a precursor or a large ligand, or was on Mo or a silicide.", "In all 26 whole reactions that were checked against tabulated enthalpies (of metal halides, carbonyls and RuO₄), all four methods put the way from the gaseous precursor to the film too far uphill, by a mean 1.6 to 1.9 eV a molecule (47% to 57% of the mean size). Their spread doesn't show this error, and how it's shared among the steps is unknown.", "A random 162 steps were searched again on PET-MAD alone, about three times as hard and from another seed. In rev-vdW-DF2 its top was over 0.1 eV lower (about 14% of a typical barrier) in 24, and that much higher in 11. Only 10 of the lower ones were converged saddles that lead to the products, and those were at most 0.5 eV lower.", "As a test of the program alone, VASP made r²SCAN+rVV10 single points on the same structures for 1099 steps of smaller fragments without spin. Its barriers differed from our DFT code's by a mean 0.004 eV (0.6% of their mean size), and by at most 0.03."], "outcome": "In DFT a rough band between a minimum of the reactants and one of the products showed no saddle above both, so the top is the highest minimum on it.", "top_above_the_reactants_eV": {"rev-vdW-DF2": 2.76, "r²SCAN+rVV10": 2.72, "optB88-vdW": 2.76, "RPBE": 2.9, "range": "0.18 eV, 6% of their mean size (0.04 eV without RPBE)"}, "reaction_energy_eV": {"rev-vdW-DF2": 2.4, "r²SCAN+rVV10": 2.45, "optB88-vdW": 2.52, "RPBE": 2.14, "range": "0.38 eV, 16% of their mean size (0.12 eV without RPBE)", "signs": "agree"}, "rates": {"about": "By transition-state theory, at kT/h over the highest in free energy of the top and the two sides, with no tunnelling, diffusion or count of equivalent paths. Where two fragments meet, a constant is per site, and is to be multiplied by both coverages. The adsorbate's atoms vibrate harmonically on a rigid slab, with imaginary modes and those under 50 cm⁻¹ raised to that, which understates the entropy of what is loosely bound.", "°C": [200, 300, 400], "forward": {"rev-vdW-DF2_zero_point_change_to_the_top_eV": -0.02, "rev-vdW-DF2_prefactor_over_the_top_at_300_°C_per_s": "2.0e+13", "log10_rate_constant_per_s": {"rev-vdW-DF2": [-16.0, -10.8, -7.1], "r²SCAN+rVV10": [-15.6, -10.5, -6.9], "optB88-vdW": [-15.9, -10.8, -7.1], "RPBE": [-17.5, -12.0, -8.2], "range": [1.9, 1.5, 1.3], "range_without_RPBE": [0.4, 0.3, 0.2]}}, "backward": {"rev-vdW-DF2_zero_point_change_to_the_top_eV": 0.02, "rev-vdW-DF2_prefactor_over_the_top_at_300_°C_per_s": "1.8e+12", "log10_rate_constant_per_s": {"rev-vdW-DF2": [8.2, 9.0, 9.5], "r²SCAN+rVV10": [9.2, 9.8, 10.2], "optB88-vdW": [9.5, 10.1, 10.4], "RPBE": [3.9, 5.4, 6.5], "range": [5.6, 4.7, 3.9], "range_without_RPBE": [1.3, 1.1, 0.9]}}}, "in_rev-vdW-DF2": {"apart": {"TiCpNCl3*": "Ti to 1 Ti; Cl to 1 Ti (×3); N to 1 Ti", "TiCpCl3*": "Cl to 1 Ti (×3)", "N*": "N to 1 N and 2 Ti"}, "along_the_path": {"before": {"eV_against_the_top_on_the_structures_mesh": -2.77, "parting_Ti1–N15_Å": 1.78, "bonded": "Ti to 1 Ti; Cl to 1 Ti (×3); N to 1 Ti"}, "top": {"eV_against_the_top_on_the_structures_mesh": 0.0, "parting_Ti1–N15_Å": 3.25, "bonded": "Ti to 1 N and 1 Ti; Cl to 1 Ti (×3); N to 2 Ti"}, "after": {"eV_against_the_top_on_the_structures_mesh": 0.0, "parting_Ti1–N15_Å": 3.25, "bonded": "Ti to 1 N and 1 Ti; Cl to 1 Ti (×3); N to 2 Ti"}}, "at_the_top": {"bonds_to_the_slab_Å": {"Ti1–N(s)": [2.59], "Ti1–Ti(s)": [3.25], "Cl12–Ti(s)": [2.44], "Cl13–Ti(s)": [2.42], "Cl14–Ti(s)": [2.54], "N15–Ti(s)": [1.87, 1.92]}, "own_bonds_Å": {"Ti1–C2": 2.42, "Ti1–C4": 2.42, "C2–C4": 1.41, "Ti1–C6": 2.4, "C4–C6": 1.41, "Ti1–C8": 2.35, "C6–C8": 1.42, "Ti1–C10": 2.37, "C2–C10": 1.42, "C8–C10": 1.42, "Ti1–Cl12": 2.45, "Ti1–Cl13": 2.53, "Ti1–Cl14": 2.46}, "bader_charge_e": -1.8, "bader_charges_e": {"Ti1": 1.64, "C2": -0.11, "C4": -0.13, "C6": -0.12, "C8": -0.15, "C10": -0.13, "Cl12": -0.66, "Cl13": -0.67, "Cl14": -0.67, "N15": -1.13}, "work_function_eV": {"clean": 3.18, "with_it": 3.91}, "d_band_centre_of_the_bonded_atoms_when_clean_eV": 0.79, "moment_of_the_cell_μB": 0.79, "largest_move_of_a_slab_atom_Å": 0.41, "wavenumbers_cm-1": "31 41 60 71 77 101 137 148 161 184 198 232 244 271 279 289 296 322 328 348 587 593 600 785 814 823 827 833 897 915 1006 1017 1057 1061 1134 1253 1360 1372 1430 1436 3144 3144 3157 3169 3175", "structure_Å": "Ti1 0.00 0.00 2.76; C2 0.24 1.20 4.84; H3 1.02 1.95 4.95; C4 0.36 -0.17 5.15; H5 1.25 -0.67 5.52; C6 -0.88 -0.79 4.85; H7 -1.10 -1.84 4.97; C8 -1.75 0.20 4.31; H9 -2.76 0.03 3.95; C10 -1.06 1.43 4.32; H11 -1.44 2.37 3.92; Cl12 1.47 1.91 2.33; Cl13 -1.15 -2.22 2.38; Cl14 2.03 -1.37 2.55; N15 -2.05 2.20 1.53; Ti(s) -1.74 0.93 0.18; N(s) 0.09 -0.20 0.18; Ti(s) 1.25 1.59 -0.08; Ti(s) -1.00 -2.06 -0.03; Ti(s) 1.94 -1.36 0.01; Ti(s) -2.37 3.57 0.22"}}, "notes": ["TiCpCl3* is taken as it lands from the gas, with no full bond from its Ti to the slab. A form with one may be much lower, and may be the one in which it lands on another face.", "Whatever has over nine atoms other than H is in a wider cell than the rest. Each energy is taken against its own cell's clean slab.", "Another path has a saddle in rev-vdW-DF2, at +0.82 eV from this top."], "run_times": ["a search for a fragment's poses with the learned potential PET-MAD (135 atoms): 917 s on 16 vCPUs (AMD EPYC).", "a search for a step's saddles with the learned potential PET-MAD (135 atoms): 1,923 s on 16 vCPUs (AMD EPYC).", "rev-vdW-DF2 search for a saddle and its ends in our DFT code, with the learned potential PET-MAD choosing the steps, 2 runs (135 atoms): 582 to 5,704 s each on 16 vCPUs (AMD EPYC, Intel Xeon).", "rev-vdW-DF2 relaxation of a slab in our DFT code (120 atoms): 53 s on 16 vCPUs (AMD EPYC).", "rev-vdW-DF2 single point on a slab in our DFT code, with a search for lower electronic states, 3 runs (120 to 135 atoms): 85 to 1,217 s each on 16 vCPUs (AMD EPYC, Intel Xeon).", "r²SCAN+rVV10 single point on a slab in our DFT code, with a search for lower electronic states, 2 runs (120 to 135 atoms): 297 to 643 s each on 16 vCPUs (Intel Xeon).", "optB88-vdW single point on a slab in our DFT code, with a search for lower electronic states, 2 runs (120 to 135 atoms): 63 to 287 s each on 16 vCPUs (AMD EPYC).", "RPBE single point on a slab in our DFT code, with a search for lower electronic states, 2 runs (120 to 135 atoms): 45 to 311 s each on 16 vCPUs (Intel Xeon).", "searches for saddles and their ends with a learned potential, and not DFT (135 atoms): 22 s on one shared H100.", "rev-vdW-DF2 force constants of an adsorbate by finite differences in our DFT code, 3 runs (135 atoms): 1,143 to 2,145 s each on 16 vCPUs (AMD EPYC, Intel Xeon)."]}